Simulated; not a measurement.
{"fragment": "SiF3CH3", "formula": "SiCH3F3", "covered_by": "F*, 18 in the cell, or 14.5 a nm²", "face": "tetragonal MoSi₂(112)", "about": "Part of a network of reactions for the thermal atomic layer deposition of MoSi2 on itself. The slab was cut from the crystal at rev-vdW-DF2's lattice (a = 3.215, c = 7.867 Å), and is 8.3 Å thick, with its lowest 57% of atoms held and Si outermost. In rev-vdW-DF2 it had the lowest surface energy of 19 endings of 9 low-index faces that aren't polar, each in its smallest cell, at chemical potentials midway between those of the film's equilibria with its two neighbouring solids. In rev-vdW-DF2's tests of this slab with Cl, CO and an adatom, a finer k-mesh than the energies' moved an energy of adsorption by up to 0.02 eV (1.8%), a wider cell (where the site was the same) by 0.03 eV (2.3%), and more held layers by 0.09 eV (7.4%), where the percentages are of those energies' mean size. Its outer atoms shift off their symmetric places, in patterns that lie within 0.02 eV a cell of one another. The film is taken to be this form of the crystal, though it may grow in another, or be amorphous.", "method": "Plane-wave PAW DFT in our DFT code. rev-vdW-DF2 made the structures and vibrations, from starts that learned potentials proposed, and r²SCAN+rVV10, optB88-vdW and RPBE are single points on those structures. optB88-vdW is close kin to rev-vdW-DF2, so their agreement shows little. RPBE has no dispersion, so it binds large fragments too weakly, to the slab and to each other. A star marks what is adsorbed. Energies are electronic, with no zero-point energy unless they say so. PET-MAD ran with D3 dispersion. The slab is Mo24Si60, with its lowest 48 atoms held, in a cell of 1.24 nm² by 27.5 Å, with a dipole correction. Its k-mesh is 2×2 shifted for structures and 3×3 for energies, which are extrapolated from a Gaussian smearing of 0.2 eV. Each energy had a search for lower electronic states. rev-vdW-DF2's also tested for a magnet, and the other methods have spin only where it found one. In a bond or a structure the slab's atoms are marked (s) and the layer's (l), and z is from the slab's highest atom under the layer alone. Atoms count as bonded within 1.22 times the sum of their covalent radii plus 0.1 Å, and hollows of different stacking aren't told apart. Wavenumbers are with the slab held still, so by the reduced mass the stretch of a bond to one of its atoms is too low, by up to about half where that atom is much the lighter. The layer is held still too, so the stretch of a heavy atom's bond to one of its light atoms can be several times too low. The layer's copies are spectators, and whatever the equation names is added to them. Every structure has that same count, which stay whole on the slab but are arranged anew, and its energy is taken against the layer alone, as its own search arranged it, which needn't be the lowest way. What is added can squeeze the spectators into the rest of a small cell, which can cost more than on a wide face at this coverage. Only a metal atom that is added, bare or in a complex, may bond to spectators, and not if one of its ligands is their like. Any other bond to one counts as another species, and so as another step. Whether such a layer would form, or last at a process's temperature, isn't tested here.", "the_layer_alone_in_rev-vdW-DF2": {"copies_by_their_bonds": {"F to 1 Si": 13, "F to 1 Mo and 1 Si": 3, "F to 2 Si": 2}, "it_rebuilds_the_face": "It moves atoms of the slab by up to about 1.5 Å."}, "known_errors": ["Against 9 binding energies of H, O and small molecules on Ru, Rh and Ir, derived from measurements, the mean absolute error was 0.33 eV (29% of the mean size) in rev-vdW-DF2, 0.49 (43%) in r²SCAN+rVV10, 0.33 (29%) in optB88-vdW and 0.29 (25%) in RPBE. In rev-vdW-DF2, all of them were too strong. RPBE's error is mostly that of NH₃ and two alkanes, which it binds too weakly or not at all. In rev-vdW-DF2, 7 differences between them of over 0.2 eV (0.61 on average) were 25% off, and 100% had the right sign. So rev-vdW-DF2 missed our pass mark (0.2 eV and 25%, with differences under 50% off and 85% right in sign). Trends between faces are barely tested. No measured case had a halogen, a precursor or a large ligand, or was on Mo or a compound.", "That check is of clean faces. Among spectators only two values were checked, water's binding among O on Ru and CO's barrier to burning among O on Rh (with 0.44 of a layer, against the measured 0.5), and the mean absolute error was 0.18 eV (20% of the mean size) in rev-vdW-DF2, 0.33 (37%) in r²SCAN+rVV10, 0.18 (21%) in optB88-vdW and 0.27 (30%) in RPBE. These are too few for a pass.", "A lower arrangement may exist. A fragment that is no step's reactant has seldom had such a start.", "Of 161 random states and tops on covered faces, a search twice as long from another seed found one lower by over 0.1 eV for 29 (18%), by 1.12 eV at most, and only a higher one for 25. It found one for 1 of the 2 that had none.", "In 14 random cases with no spin in the narrower cells, VASP's r²SCAN+rVV10 gave the saddles' heights over their two ends within 0.008 eV of this program's on average (1.0% of their mean size), and 0.04 eV at worst."], "search": "The learned potential PET-MAD relaxed 56 starts, and then 32 changes to the lowest. The starts brought the free molecule down onto the layer or into a hole in it, or took its poses from the clean face, so a lower form may lie behind a barrier. Some were set aside, as one of the slab's atoms left its site (14 starts). Another learned potential relaxed the lowest again. DFT relaxed 7 of the proposed structures. The given state is from one that was taken from the path of a step.", "reaction": "SiF3CH3(g) → SiF3CH3*", "its_energy_eV": {"covered": {"rev-vdW-DF2": -0.45, "r²SCAN+rVV10": -0.52, "optB88-vdW": -0.6, "RPBE": 0.12, "range": "0.72 eV, 170% of their mean size (0.15 eV without RPBE)", "signs": "differ, but only by RPBE's"}, "clean": {"rev-vdW-DF2": -0.3, "r²SCAN+rVV10": -0.34, "optB88-vdW": -0.38, "RPBE": 0.11}}, "rise_from_the_clean_face_eV": {"rev-vdW-DF2": -0.14, "r²SCAN+rVV10": -0.18, "optB88-vdW": -0.22, "RPBE": 0.01, "range": "0.23 eV, 167% of their mean size (0.08 eV without RPBE)", "signs": "too near zero to tell"}, "in_rev-vdW-DF2": {"bonded": "no bond to the slab", "bonded_on_the_clean_face": "no bond to the slab", "bonds_to_the_slab_Å": "none, and the nearest contact is 2.83 Å", "own_bonds_Å": {"C1–H2": 1.1, "C1–H3": 1.1, "C1–H4": 1.1, "C1–Si5": 1.83, "Si5–F6": 1.58, "Si5–F7": 1.59, "Si5–F8": 1.61}, "bader_charge_e": 0.01, "bader_charges_e": {"C1": -0.78, "H2": 0.05, "H3": 0.06, "H4": 0.05, "Si5": 3.17, "F6": -0.84, "F7": -0.84, "F8": -0.86}, "work_function_eV": {"the_layer_alone": 6.45, "with_it": 6.12}, "wavenumbers_cm-1": "26 27 50 50 65 73 149 216 220 309 316 362 669 768 776 852 909 951 1268 1406 1407 2964 3042 3045", "to_the_nearest_spectators_Å": ["H2–F(l) 2.68", "H3–F(l) 2.76", "F8–F(l) 2.86"], "structure_Å": "C1 0.00 0.00 3.50; H2 -0.68 -0.84 3.31; H3 0.94 -0.18 2.96; H4 0.22 0.02 4.58; Si5 -0.75 1.58 2.97; F6 0.15 2.84 3.30; F7 -2.18 1.83 3.61; F8 -0.99 1.60 1.38; F(l) -1.96 -2.35 1.50; F(l) 1.76 -1.76 0.85; F(l) -0.49 -0.87 0.02"}, "doubts": ["Some of these results are doubtful; see the notes after them."], "notes_on_the_results": {"doubts": ["SiF3CH3*, with the layer, moves an atom of the slab by about 1.54 Å, so it doesn't simply lie on the face as that was cut.", "In rev-vdW-DF2 1 of 7 starts of SiF3CH3* didn't stay as they were. The lowest of those moved an atom of the surface by 2.1 Å, 0.38 eV above the given state."]}, "run_times": ["a search for a fragment's layers with the learned potential PET-MAD (113 atoms): 2,383 s on 16 vCPUs (AMD EPYC).", "anneals by molecular dynamics, and relaxations with a learned potential, and not DFT (102 atoms): 85 s on one shared H100.", "relaxations with a learned potential, and not DFT, 2 runs (102 to 110 atoms): 3 s each on one shared H100.", "rev-vdW-DF2 relaxation of a slab in our DFT code, 12 runs (102 to 110 atoms): 80 to 489 s each on 16 vCPUs (AMD EPYC, Intel Xeon).", "rev-vdW-DF2 single point on a slab in our DFT code, with a search for lower electronic states, 6 runs (102 to 110 atoms): 19 to 350 s each on 16 vCPUs (AMD EPYC, Intel Xeon).", "a search for a fragment's poses with the learned potential PET-MAD (92 atoms): 729 s on 16 vCPUs (AMD EPYC).", "a search for a fragment's poses among spectators with the learned potential PET-MAD (110 atoms): 546 s on 16 vCPUs (AMD EPYC).", "r²SCAN+rVV10 single point on a slab in our DFT code, with a search for lower electronic states, 3 runs (102 to 110 atoms): 137 to 470 s each on 16 vCPUs (AMD EPYC, Intel Xeon).", "optB88-vdW single point on a slab in our DFT code, with a search for lower electronic states, 3 runs (102 to 110 atoms): 46 to 64 s each on 16 vCPUs (AMD EPYC, Intel Xeon).", "RPBE single point on a slab in our DFT code, with a search for lower electronic states, 3 runs (102 to 110 atoms): 32 to 229 s each on 16 vCPUs (AMD EPYC, Intel Xeon).", "rev-vdW-DF2 force constants of an adsorbate by finite differences in our DFT code, 2 runs (110 atoms): 315 to 348 s each on 16 vCPUs (AMD EPYC)."]}